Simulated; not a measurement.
{"formula": "HfVCo", "space_group": "Amm2", "property": "relaxed structure and formation energy", "method": {"name": "r²SCAN", "program": "dft", "known_error": "On magnetic metals in our tests, it missed measured formation enthalpies by 0.08 eV per atom and volumes by 2% on average. Its competing phases and elements may have used any of our builds. Put on one zero, their energies agreed within 0.13 meV per atom in nine of ten, but about one magnetic run in fifty ended in another state."}, "notes": ["A learned potential took the relaxation's first steps, and DFT finished it. No distortion of lower symmetry was looked for, except any that an order of spins or orbitals brings, so the crystal may be unstable against one.", "The values with spin–orbit coupling rest on a further run, with no atom moved and the spins started along c. All the others leave it out.", "The hull is built from a list of measured and predicted phases of these elements, in the same method. Most of those were relaxed by a learned potential and then loosely by DFT, which in a few left the potential's cell as it was.", "In our tests the cohesive energies of 22 transition metals missed by 0.4 eV per atom on average, and a compound carries its elements' errors in proportion.", "The states at the Fermi level are averaged over about 0.1 eV.", "A label such as Hf1 counts that element's sites, in the structure's order.", "The formation energy is relative to hcp Hf, bcc V and ferromagnetic fcc Co (lower in r²SCAN than its usual form).", "r²SCAN puts the magnetic metals Cr, Fe and Co too low in energy beside many of their compounds, so one that has been made can seem unstable, most of all where that element is among its competing phases. In our tests, the formation energies of CoSb, Co₂P, Zr₂Co, HfCo₂, FeGe, FeSi and Cr₃Si lay about 0.1 to 0.2 eV per atom above measured ones, but those of Pt's alloys with Cr or Fe (CrPt₃, FePt, FePt₃ and Fe₃Pt) lay about as far below."], "caution": "Some of these results are doubtful; see the notes after them.", "structure": {"cell": {"a": 7.979, "b": 5.04, "c": 8.735}, "sites": [["Hf", "4c", 0.196, 0, 0], ["Hf", "4c", 0.3209, 0, 0.3301], ["V", "4c", 0.2632, 0, 0.6629], ["V", "4d", 0, 0.2461, 0.2575], ["Co", "2a", 0, 0, 0.5008], ["Co", "2b", 0.5, 0, 0.8365], ["Co", "4e", 0.5, 0.244, 0.0797]], "relaxed_in": "r²SCAN", "before_relaxation": {"source": "a calculated one from the Open Quantum Materials Database", "space_group": "Amm2", "cell": {"a": 8.002, "b": 5.044, "c": 8.742}, "sites": [["Hf", "4c", 0.1957, 0, 0], ["Hf", "4c", 0.3206, 0, 0.3301], ["V", "4c", 0.2614, 0, 0.663], ["V", "4d", 0, 0.2465, 0.2573], ["Co", "2a", 0, 0, 0.5009], ["Co", "2b", 0.5, 0, 0.8368], ["Co", "4e", 0.5, 0.2445, 0.0794]]}}, "values": {"formation_energy_eV_per_atom": -0.205, "energy_above_hull_meV_per_atom": 70, "cohesive_energy_eV_per_atom": 5.46, "band_gap_eV": 0.0, "states_at_fermi_level_per_eV_per_atom": 0.71, "unenhanced_sommerfeld_coefficient_mJ_per_K2_per_mol_of_atoms": 1.68, "density_g_per_cm3": 10.91, "volume_Å3_per_atom": 14.64, "magnetic_order": "antiferromagnetic", "kind_of_order_is_decided_in_this_method": false, "net_moment_μB_per_formula_unit": 0.0, "formation_energy_with_spin_orbit_eV_per_atom": -0.21, "band_gap_with_spin_orbit_eV": 0.0, "states_at_fermi_level_with_spin_orbit_per_eV_per_atom": 0.73, "dimensions_of_bonding": 3, "is_polar": true, "nearest_neighbours_Å": {"V–Co": 2.4, "Hf–Co": 2.81, "Hf–Hf": 2.86}, "neighbours": {"Hf1": "5 Co (2 at 2.81, 1 at 2.82 and 2 at 2.97 Å), 7 V at 2.93 to 3.01 Å and 4 Hf (1 at 3.05, 2 at 3.09 and 1 at 3.13 Å)", "Hf2": "4 Hf (1 at 2.86, 1 at 3.05 and 2 at 3.09 Å), 7 Co at 2.89 to 2.96 Å and 5 V (2 at 2.92, 1 at 2.94 and 2 at 2.95 Å)", "V1": "4 Co (2 at 2.40, 1 at 2.42 and 1 at 2.53 Å), 2 V at 2.59 Å and 6 Hf (3 at 2.94, 2 at 2.95 and 1 at 2.99 Å) [icosahedron]", "V2": "2 Co at 2.46 and 2.58 Å, 4 V (1 at 2.48, 1 at 2.56 and 2 at 2.59 Å) and 6 Hf (2 at 2.92, 2 at 2.93 and 2 at 3.01 Å) [icosahedron]", "Co1": "6 V (2 at 2.46, 2 at 2.53 and 2 at 2.58 Å) and 6 Hf (2 at 2.96 and 4 at 2.97 Å) [icosahedron]", "Co2 and Co3": "2 V at 2.40 to 2.42 Å, 4 Co at 2.45 to 2.59 Å and 6 Hf at 2.81 to 2.91 Å [icosahedron]"}, "lowest_mixture_of_other_formulas": [{"formula": "HfCo", "space_group": "Pm-3m", "share_of_atoms": 0.667, "formation_energy_eV_per_atom": -0.412, "structure_is_from": "the Materials Project"}, {"formula": "V", "share_of_atoms": 0.333}], "energy_above_that_mixture_meV_per_atom": 70}, "notes_on_the_results": {"notes": ["Another structure of this formula, one from Alexandria in space group Imma, lies 10 meV per atom below the crystal. That structure has a formation energy of −0.215 eV per atom and 14.6 Å³ per atom, and is listed with 6 atoms in its primitive cell. On its own mesh of k-points, that structure's gap is zero in r²SCAN.", "The magnetic order is undecided, since the lowest states are too close to rank with confidence. DFT often gives a metal weak moments that the real one lacks, so this one's may not be real."]}, "run_times": {"relaxation_and_ground_state": ["The learned potential PET-OMat, first guess at the structure, which DFT may not use (12 atoms): 14 s on 4 vCPUs (Intel Xeon).", "r²SCAN single point, 5 runs (12 atoms): from 36 s (180 k-points, light settings) to 2.5 min (192 k-points, spin-polarised, light settings) on 4 vCPUs (Intel Xeon), summing to 8.8 min.", "r²SCAN single point, 9 runs (spin-polarised): from 54 s (24 atoms, 96 k-points, light settings) to 9.6 min (24 atoms, 240 k-points) on 16 vCPUs (Intel Xeon), summing to 21 min.", "r²SCAN relaxation, 4 runs (spin-polarised, 5 steps): from 1.7 min (24 atoms, 120 k-points) to 2.1 min (12 atoms, 240 k-points) on 16 vCPUs, summing to 7.7 min.", "r²SCAN single point with band energies (24 atoms, 240 k-points, bands at 203 k-points, spin-polarised): 10 min on 16 vCPUs (Intel Xeon).", "r²SCAN single point with density of states (24 atoms, 54 k-points, 432-point k-mesh for the density of states, spin-polarised): 2.5 min on 16 vCPUs (Intel Xeon).", "r²SCAN+SOC single point with density of states (24 atoms, 54 k-points, 432-point k-mesh for the density of states): 10 min on 16 vCPUs (Intel Xeon).", "Together these used 14 vCPU-hours."]}}